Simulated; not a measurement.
{"formula": "InF2", "space_group": "C2/m", "property": "lattice thermal conductivity", "of": {"temperature_K": 300}, "method": {"name": "the phonons' Boltzmann equation with three-phonon, four-phonon and isotope scattering, and wave-like tunnelling between branches, on forces from r²SCAN", "program": "The DFT code, phono3py 4.13 and FourPhonon 1.3, with our own scripts for the force constants", "known_error": "In our tests near 300 K, some in PBEsol, crystals that were too anharmonic for this method or had imaginary modes came out at 0.3 to 4 times the measured value."}, "notes": ["An element's sites are numbered in the order in which the structure lists them.", "Wavevectors q are in the reciprocal axes of the conventional cell.", "The remaining notes are on the crystal's structure and ground state.", "The gap of a halide in r²SCAN is typically 25 to 35% too narrow, by our tests."], "caution": "Some of these results are doubtful; see the notes after them.", "structure": {"cell": {"a": 9.671, "b": 3.683, "c": 6.024, "beta": 124.11}, "sites": [["In", "4i", 0.1673, 0, 0.1858], ["F", "4i", 0.215, 0, 0.8313], ["F", "4i", 0.3701, 0, 0.5849]], "relaxed_in": "r²SCAN", "starting_structure": "a calculated one from the Alexandria database"}, "values": {"conductivity_W_per_m_K": null}, "ground_state": {"method": "r²SCAN", "program": "dft", "energy_above_hull_meV_per_atom": 0, "magnetic_order": "none"}, "notes_on_the_results": {"notes": ["The conductivity isn't settled, since at 300 K the calculated widths of its phonons are on average 15.9% of their frequencies, counting none as over 100%, and we trust this perturbation theory only up to 8%. The fitted force constants give no imaginary phonon.", "The solution itself came to 1.22 W/(m K), as a mean over directions. That and the figures below may be far off, and count as no values. In our tests, crystals that were too anharmonic mostly came out at 0.4 to 0.9 times their measured conductivities, but CuI at 4 times. The force constants were fitted to the forces in 244 randomly displaced supercells, with Born charges found by perturbation theory with r²SCAN.", "By direction, the solution came to 0.91 W/(m K) along a, 1.32 along b and 1.23 along c, and its principal values are 0.91, 1.32 and 1.43. The lowest lies 4° from a.", "The heat capacity is 2.49 MJ/(m³ K). In displacements as large as classical thermal motion's, the cubic forces are 19% of the harmonic ones. The strongest bonds set that figure, which says little of a loosely held atom. Over all the modes, most of which carry little heat, the phonons' widths are on average 15.9% of their frequencies. Four-phonon collisions make 34% of the scattering of those that carry the heat.", "Half of the heat is carried by phonons below 39 cm⁻¹, and nine tenths below 305, in a spectrum that reaches 489. Half is carried by free paths of over 6.1 nm, in modes that hold 0.99% of the heat capacity. Half is carried by phonons that are faster than 1.9 km/s, and half by those that live longer than 2.7 ps. These medians follow whichever modes still carry the heat, so more scattering can raise them.", "By frequency, in steps of 50 cm⁻¹ from zero, the shares of the heat are 59, 14, 5, 4, 3, 3, 3, 3 and 3%, with 2% above 450. By branch, counted from the lowest at each wavevector, the first 6 carry 26, 20, 27, 3, 2 and 1%, and the other 12 together 21%.", "These are the 8 modes with the largest shares of the heat on this mesh of 2,142 wavevectors, each with its number of equivalent wavevectors, its frequency, speed and lifetime, and their joint share: branch 3 at q = (1/7, 0, 0), ×2, 19 cm⁻¹, 3.3 km/s, 38 ps, 4.0%; branch 1 at q = (1/7, 0, 0), ×2, 10 cm⁻¹, 1.9 km/s, 90 ps, 3.3%; branch 1 at q = (1/7, 0, −1/9), ×2, 8 cm⁻¹, 1.7 km/s, 99 ps, 3.2%; branch 3 at q = (1/7, 1/17, 0), ×4, 28 cm⁻¹, 3.8 km/s, 9.9 ps, 2.4%; branch 3 at q = (1/7, 0, −1/9), ×2, 25 cm⁻¹, 3.9 km/s, 11 ps, 1.8%; branch 2 at q = (1/7, 0, 0), ×2, 11 cm⁻¹, 1.9 km/s, 45 ps, 1.6%; branch 1 at q = (1/7, 1/17, −1/9), ×4, 12 cm⁻¹, 1.8 km/s, 23 ps, 1.3%; branch 3 at q = (0, 1/17, 0), ×2, 21 cm⁻¹, 3.9 km/s, 9.3 ps, 1.3%. The modes nearest Γ also stand for the longer waves that the mesh misses, so their shares, and those of the lowest frequencies, depend on the mesh. The four-phonon rates are sampled at random, so the lifetime and share of a mode that is scattered mostly that way can be far off.", "It would be 42% higher without four-phonon scattering, the same with one isotope of each element, and the same by relaxation times, which treat every collision as resisting the flow. Tunnelling between modes gives 34% of it, or 0.41 W/(m K), which is left out of the shares of the heat above. Our own correction for the longest sound waves, which phono3py's mesh samples poorly, gives 8% of the conductivity. In grains of 100 nm, whose walls scatter every phonon, it is 1.08 W/(m K), or 89% as much. That includes 0.41 W/(m K) of tunnelling, which was calculated again with the walls' scattering added to the modes' widths. Of the heat in those grains, tunnelling aside, half is carried below 48 cm⁻¹ and nine tenths below 330, and the lowest three branches carry 67%. With tunnelling, the conductivity within such a grain is 0.77 W/(m K) along a, 1.24 along b and 1.08 along c. Tunnelling isn't calculated again for the mean values without four-phonon scattering and with one isotope of each element, but is held at 0.41 W/(m K).", "By the fitted force constants, the lowest optical mode at Γ is 84 cm⁻¹, moving the atoms mostly along b, with 97% of its kinetic energy on In; and the lowest mode of the waves that double the cell, at q = (1, 0, 1/2), is 22 cm⁻¹, with 82% of its kinetic energy on In and 18% on F (15% on F2). Under 40 cm⁻¹ the fit can be off by tens of cm⁻¹, and can hide a weak instability. A mode can be low because its atoms are heavy, so these shares needn't show which atom is held most loosely.", "At 300 K its phonons are strongly damped. Heat then also shifts their frequencies, which is left out, and can change the value by a third or more.", "A separate calculation of its harmonic spectrum, by frozen waves, found no imaginary mode at its own wavevectors."]}, "run_times": {"this_property": ["Drawing of randomly displaced supercells: 2 s on 4 vCPUs (AMD EPYC).", "r²SCAN single point, 248 runs: from 4 s (18 atoms, 2×2×2 k-mesh) to 22 s (30 atoms, 18 k-points) on 4 vCPUs, summing to 43 min.", "r²SCAN DFPT permittivity and Born charges with their ground state (6 atoms, 192 k-points, further k-points of its own for the field's response): 18 s on 16 vCPUs (AMD EPYC).", "phono3py and FourPhonon, phonon Boltzmann transport with three-phonon scattering and randomly sampled four-phonon processes, after a fit of force constants to given forces (6 atoms, 2,142 three-phonon q-points): 6.9 min on 16 vCPUs (AMD EPYC).", "Together these used 4.8 vCPU-hours."]}}